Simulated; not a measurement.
{"formula": "Ca3MnO4", "space_group": "Cmmm", "property": "refractive index and optical absorption", "method": {"name": "r²SCAN+U by independent particles, moved to HSE06's gap, without excitons, local fields, phonons or spin–orbit coupling", "program": "dft", "known_error": "We have no test on magnets, and in our tests on 54 other crystals with direct gaps over 1.2 eV, it missed the refractive index measured below the gap by 3% on average."}, "notes": ["In a magnet one shift for all transitions is crude, and those within an ion's own shell, which colour many such crystals, are missing.", "The onsets share the error of HSE06's gap. We have no test on such salts of divalent manganese, and in our tests on ten ionic halides without moments, to which it gave 4 to 6 eV, HSE06 was 1.1 to 2.6 eV narrower than the measured band gap.", "The remaining notes are on the crystal's structure and ground state.", "In our tests on oxides of divalent Mn or Ni, the gap in r²SCAN with a U was mostly too narrow, by up to 1.8 eV.", "r²SCAN+U can choose the wrong magnetic order, or give one to a crystal that really has none."], "values": {"refractive_index_at_long_wavelengths": 1.88, "electronic_permittivity": 3.53, "refractive_index_at_589_nm": 1.91, "birefringence_at_long_wavelengths": 0.004, "birefringence_at_589_nm": 0.005, "abbe_number": 39, "onset_of_direct_absorption_at_1_per_μm_eV": 4.95, "onset_above_band_gap_eV": 0.53, "onset_of_direct_absorption_at_10_per_μm_eV": 5.91, "direct_absorption_at_589_nm_per_μm": 0, "efficiency_of_an_ideal_solar_cell_0.5_μm_thick_by_direct_absorption_percent": 0.0}, "structure": {"cell": {"a": 6.644, "b": 9.408, "c": 3.335}, "sites": [["Ca", "2a", 0, 0, 0], ["Ca", "4f", 0.25, 0.25, 0.5], ["Mn", "2b", 0.5, 0, 0], ["O", "4h", 0.2573, 0, 0.5], ["O", "4i", 0, 0.2533, 0]], "relaxed_in": "r²SCAN+U (U = 1.7 eV on Mn)", "starting_structure": "a calculated one from the Alexandria database"}, "ground_state": {"method": "r²SCAN+U", "program": "dft", "energy_above_hull_meV_per_atom": 23, "magnetic_order": "antiferromagnetic"}, "notes_on_the_results": {"notes": ["Every transition is moved up by 0.96 eV, which makes the least direct gap 4.69 eV, as in HSE06. The band gap in HSE06 is 4.43 eV, and without phonons nothing is absorbed between the two.", "The transition across r²SCAN+U's least direct gap is forbidden or nearly so: its Kane energy 2|p|²/m is under 0.01 eV. The first transition at that point whose mean Kane energy is 1 eV or more lies 1.26 eV higher.", "The polarisations' onsets lie close together: their spread, from where one reaches 1 per μm to where all do, is 0.06 eV.", "Up to 12 eV, the mean ε₂, smoothed by 0.1 eV, has peaks of 4.6 at 8.3 eV and 4.2 at 11.3 eV."]}, "run_times": {"this_property": ["HSE06 single point with band energies (16 atoms, 36 k-points, bands at 5 k-points, spin-polarised): 30 s on 16 vCPUs (AMD EPYC).", "r²SCAN+U single point with independent-particle optics (16 atoms, 192 k-points, 96-point k-mesh for the optics, 156 bands, k·p interpolation between the k-points, spin-polarised): 68 s on 16 vCPUs (AMD EPYC).", "r²SCAN+U single point with independent-particle optics (16 atoms, 192 k-points, 1 k-point for the optics, 68 empty bands, spin-polarised): 18 s on 16 vCPUs (AMD EPYC).", "Together these used 31 vCPU-minutes."]}}